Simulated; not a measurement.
{"formula": "RbAu3Se2", "space_group": "P-3m1", "property": "Mössbauer parameters", "of": {"nucleus": "197Au"}, "method": {"name": "r²SCAN+rVV10", "program": "dft", "known_error": "Those of linear gold(I) were 11 to 38% too small, and those of square-planar gold(III) up to 1.9 mm/s off, most of all where the measured one is near zero."}, "notes": ["Spin–orbit coupling is left out, which can move the gradients at and beside Au. In our tests it moved some heavy elements' by next to nothing, and Bi's in Bi₂Se₃ by over half.", "The remaining notes are on the crystal's structure and ground state.", "The gap in r²SCAN+rVV10 is typically 20 to 30% too narrow, by our tests.", "With spin–orbit coupling a gap in r²SCAN+rVV10 is usually too narrow, so it needn't be nearer the real one than the gap without."], "values": {"sites": {"Au": {"isomer_shift_mm_per_s": null, "quadrupole_splitting_mm_per_s": -4.01, "Vzz_1e21_V_per_m2": -37.7, "asymmetry": 0.13, "Vzz_axis": "towards a neighbouring Se"}}}, "structure": {"cell": {"a": 6.076, "c": 5.223}, "sites": [["Rb", "1a", 0, 0, 0], ["Au", "3f", 0.5, 0, 0.5], ["Se", "2d", "1/3", "2/3", 0.1691]], "relaxed_in": "r²SCAN+rVV10", "starting_structure": "a measured one from the Crystallography Open Database"}, "ground_state": {"method": "r²SCAN+rVV10", "program": "dft", "energy_above_hull_meV_per_atom": 24, "magnetic_order": "none"}, "notes_on_the_results": {"notes": ["The parameters are for atoms at rest. Velocities are for the γ ray of 77.3 keV. The splitting has the sign of eQVzz, for the ground level's tabulated quadrupole moment Q of +547 mb (Stone, IAEA, INDC(NDS)-0833, 2021).", "At Au the isomer shift comes out as +1.23 mm/s.", "By Löwdin's projections in the DFT code, Au's d orbitals hold 9.74 electrons, and dxy + dx²−y² − (dxz + dyz)/2 − dz² is +0.19, with z along the axis of Vzz. These counts move charge from anions to cations, so they compare only between sites with like neighbours, and to about 0.03 electron. A positive imbalance makes Vzz more positive, but uneven p orbitals, which aren't counted, often outweigh it.", "The isomer shift is against a source in Pt, from the density at the nucleus by a straight line that is fitted to the measured shifts of 12 sites. It misses those by nearly a fifth of their range, so the shift isn't given as a value."]}, "run_times": {"this_property": ["r²SCAN+rVV10 single point with electric field gradients (6 atoms, 252 k-points): 20 s on 4 vCPUs (Intel Xeon).", "r²SCAN+rVV10 single point (6 atoms, 252 k-points): 20 s on 4 vCPUs (AMD EPYC).", "Together these used 2.7 vCPU-minutes."]}}